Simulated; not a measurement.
{"formula": "ScMnRh2", "space_group": "P4/mmm", "property": "relaxed structure and formation energy", "method": {"name": "r²SCAN", "program": "dft", "known_error": "On magnetic metals in our tests, it missed measured formation enthalpies by 0.08 eV per atom and volumes by 2% on average. Its competing phases and elements may have used any of our builds. Put on one zero, their energies agreed within 0.13 meV per atom in nine of ten, but about one magnetic run in fifty ended in another state."}, "notes": ["A learned potential took the relaxation's first steps, and DFT finished it. No distortion of lower symmetry was looked for, except any that an order of spins or orbitals brings, so the crystal may be unstable against one.", "The hull is built from a list of measured and predicted phases of these elements, in the same method. Most of those were relaxed by a learned potential and then loosely by DFT, which in a few left the potential's cell as it was.", "In our tests the cohesive energies of 22 transition metals missed by 0.4 eV per atom on average, and a compound carries its elements' errors in proportion.", "The states at the Fermi level are averaged over about 0.1 eV.", "The formation energy is relative to hcp Sc (ferromagnetic in r²SCAN, unlike the real metal; the moments lower that metal by about 40 meV per Sc atom), antiferromagnetic δ-Mn (lower in r²SCAN than its usual form) and fcc Rh.", "A non-collinear magnetic order, of which none was calculated, may be lower.", "r²SCAN can give a metal moments that are too large, or that the real one lacks, and can choose the wrong order."], "caution": "Some of these results are doubtful; see the notes after them.", "structure": {"cell": {"a": 3.147, "c": 6.172}, "sites": [["Sc", "1a", 0, 0, 0], ["Mn", "1b", 0, 0, 0.5], ["Rh", "2h", 0.5, 0.5, 0.2583]], "relaxed_in": "r²SCAN", "before_relaxation": {"source": "a calculated one from the Alexandria database", "space_group": "P4/mmm", "cell": {"a": 3.161, "c": 6.203}, "sites": [["Sc", "1a", 0, 0, 0], ["Mn", "1b", 0, 0, 0.5], ["Rh", "2h", 0.5, 0.5, 0.2601]]}}, "values": {"formation_energy_eV_per_atom": -0.753, "energy_above_hull_meV_per_atom": 43, "cohesive_energy_eV_per_atom": 5.29, "band_gap_eV": 0.0, "states_at_fermi_level_per_eV_per_atom": 0.36, "unenhanced_sommerfeld_coefficient_mJ_per_K2_per_mol_of_atoms": 0.84, "density_g_per_cm3": 8.3, "volume_Å3_per_atom": 15.29, "magnetic_order": "ferromagnetic", "kind_of_order_is_decided_in_this_method": false, "net_moment_μB_per_formula_unit": 4.6, "dimensions_of_bonding": 3, "is_polar": false, "nearest_neighbours_Å": {"Mn–Rh": 2.68, "Sc–Rh": 2.74}, "neighbours": {"Sc": "8 Rh at 2.74 Å, 2 Mn at 3.09 Å and 4 Sc at 3.15 Å", "Mn": "8 Rh at 2.68 Å, 2 Sc at 3.09 Å and 4 Mn at 3.15 Å", "Rh": "4 Mn at 2.68 Å, 4 Sc at 2.74 Å and 6 Rh (1 at 2.98, 4 at 3.15 and 1 at 3.19 Å)"}, "lowest_mixture_of_other_formulas": [{"formula": "Sc2MnRh3", "space_group": "P-3m1", "share_of_atoms": 0.75, "formation_energy_eV_per_atom": -0.905, "structure_is_by_analogy": true}, {"formula": "MnRh", "space_group": "Pm-3m", "share_of_atoms": 0.25, "formation_energy_eV_per_atom": -0.42, "structure_is_from": "the Materials Project"}], "energy_above_that_mixture_meV_per_atom": 31}, "notes_on_the_results": {"notes": ["The crystal lies 43 meV per atom above another structure of this formula, one from OQMD in space group P4/mmm too but with its atoms arranged differently. That structure has a formation energy of −0.796 eV per atom and 15.2 Å³ per atom, and is listed with 4 atoms in its primitive cell. On its own mesh of k-points, that structure's gap is zero in r²SCAN.", "The magnetic order is undecided, since the lowest states are too close to rank with confidence."]}, "run_times": {"relaxation_and_ground_state": ["The learned potential PET-OMat, first guess at the structure, which DFT may not use (4 atoms): 5 s on 4 vCPUs (Intel Xeon).", "r²SCAN single point, 9 runs (spin-polarised): from 6 s (4 atoms, 150 k-points) to 39 s (8 atoms, 726 k-points) on 4 vCPUs (Intel Xeon), summing to 2.1 min.", "r²SCAN single point, 3 runs (16 atoms, spin-polarised): from 13 s (128 k-points, light settings) to 47 s (864 k-points) on 16 vCPUs (Intel Xeon), summing to 75 s.", "r²SCAN relaxation (4 atoms, 576 k-points, spin-polarised, 5 steps): 25 s on 4 vCPUs (Intel Xeon).", "r²SCAN relaxation, 5 runs (spin-polarised): from 10 s (8 atoms, 288 k-points, 4 steps) to 39 s (16 atoms, 864 k-points, 4 steps) on 16 vCPUs, summing to 1.7 min.", "r²SCAN single point with band energies (4 atoms, 3,456 k-points, bands at 325 k-points, spin-polarised): 11 s on 16 vCPUs (Intel Xeon).", "Together these used 61 vCPU-minutes."]}}